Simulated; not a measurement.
{"formula": "Tl(HF)2(AsF6)", "space_group": "C2/m", "property": "spin–orbit splittings at the band edges", "method": {"name": "r²SCAN with spin–orbit coupling", "program": "dft", "known_error": "In our tests on 11 semiconductors with no atom heavier than tellurium, r²SCAN's split-off energies were typically 5% under the measured ones (in Carrier and Wei, arXiv:cond-mat/0403409), while its gaps are usually too narrow, and its spin splittings have had only one test against measurement (Sakano et al., arXiv:1205.3005)."}, "notes": ["The bands, and so the gap, were made self-consistent with spin–orbit coupling, with no atom moved.", "The crystal has an inversion, which with time reversal keeps every level twofold, so no band's spins are split.", "Coordinates of k are in the reciprocal axes of the conventional cell.", "The remaining notes are on the crystal's structure and ground state.", "Without spin–orbit coupling, the gap in r²SCAN of a halide of Tl or Pb is typically about 10% too narrow."], "values": {"r²SCAN_gap_without_the_coupling_eV": 5.46, "r²SCAN_gap_with_the_coupling_eV": 5.4, "valence_top_at": "near k = (0.02, 0.62, −0.5)", "conduction_bottom_at": "zone-boundary point k = (0, 0, 0.5)", "valence_spin_splitting_meV": 0, "valence_spin_splitting_coefficient_α_eV_Å": 0, "conduction_spin_splitting_meV": 0, "conduction_spin_splitting_coefficient_α_eV_Å": 0}, "structure": {"cell": {"a": 8.645, "b": 5.345, "c": 7.758, "beta": 102.53}, "sites": [["Tl", "2a", 0, 0, 0], ["As", "2c", 0, 0, 0.5], ["H", "4i", 0.2945, 0, 0.7612], ["F", "4i", 0.2077, 0, 0.5524], ["F", "4i", 0.3205, 0, 0.8867], ["F", "8j", 0.0003, 0.2276, 0.3405]], "relaxed_in": "r²SCAN", "starting_structure": "a calculated one from the Alexandria database"}, "ground_state": {"method": "r²SCAN", "program": "dft", "energy_above_hull_meV_per_atom": 28, "magnetic_order": "none"}, "notes_on_the_results": {"notes": ["Without the coupling, neither edge is a threefold level that lies clear of the other bands, so no split-off energy is given."]}, "run_times": {"this_property": ["r²SCAN+SOC single point with band energies (12 atoms, 63 k-points, with a search for the band edges over many further k-points): 13 s on 16 vCPUs (Intel Xeon)."]}}